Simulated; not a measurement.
{"property": "capture of carriers at a defect's level", "host": "α-Al₂O₃", "formula": "Al2O3", "space_group": "R-3c", "defect": "La on a site of Al next to Si on a site of Al", "symbol": "La_Al–Si_Al", "level": "(+1/0)", "method": "Every value is calculated by DFT, and not measured, in our plane-wave PAW DFT code. Each is under its method's name: the screened hybrid HSE06; DD-r²SCAN, which is r²SCAN with a share of 1/ε∞ = 0.322 of unscreened exact exchange; the middle-range hybrid HISS; or plain r²SCAN, whose gap is too narrow. The cell has 190 sites, on r²SCAN's lattice, with one mean-value k-point and smooth cutoffs centred on 510 eV (HSE06 and HISS) and 540 eV (DD-r²SCAN and r²SCAN). Each charge's start came from a search of many sites, shapes and spins in r²SCAN and HSE06, on an earlier build. HSE06 relaxed those starts. To find two states that a downhill path joins, one charge's structure is then given the other charge and relaxed. Each method relaxed both states at those spins, and followed each along the line through the minima, with closed shells kept unpolarised. Lower electronic states were searched for at both minima's structures, and not at the other points. The points take a looser SCF tolerance than the default, which moved a test's energy by under 0.2 meV. Where the carrier leaves its orbital on the defect, the difference of the two curves is extended as a straight line. Levels have Kumagai and Oba's correction (Phys. Rev. B 89, 195205), and count from that method's own band edges. The ions beyond the cell are added, as a second vibration that a point charge displaces, to the relaxation energies, Huang–Rhys factors, light, barriers and cross-sections. Cross-sections follow Alkauskas, Yan and Van de Walle (Phys. Rev. B 90, 075202), on each method's anharmonic curves. All take HSE06's electron–phonon coupling with the bands within 26 meV of the edge, uncorrected for the cell's charge, and a point charge's Sommerfeld factor at HSE06's harmonic mean mass. That analysis is by our own code. There is no spin–orbit coupling, dispersion term, vibrational entropy or narrowing of the gap by vibrations.", "lab_check": {"result": "This kind missed most of the marks that were set before it was compared with measurements. Only its levels passed. The figures are HSE06's, mostly for Si, Ge and GaN, and no gate oxide or silicon nitride was checked.", "levels": "Passed in HSE06 and DD-r²SCAN, and missed in the other two. 55 of 57 were found, and missed by 0.13 eV on average (10% of the gap), and by up to 0.67. DD-r²SCAN's missed by 0.13, HISS's by 0.18 and r²SCAN's by 0.28. Differences within a host missed by 0.14 eV, which is 90% of their mean size, though those over 0.2 eV had the right sign in 93% of pairs. The only three in oxides (Ga₂O₃ and ZnO) were all about 0.4 eV too shallow (34 to 71% of their depth). HSE06's gaps of GaN and AlN are 8% too narrow, and the other hybrids' 5 to 16% too wide. Oxides' gaps may be further off.", "relaxation_energies": "Missed. 20 were too large by 0.17 eV on average (53% of the measured mean), as an offset and not a factor, and the other hybrids' were larger still. In GaN about 0.07 eV of that comes from how the measured ones are defined. Changes within a host were good to 28%, and those over 0.1 eV had the right sign in 96% of pairs. Ten phonon energies were 37% too low, largely as they leave out the ions beyond the cell.", "light": "Missed. All 16 energies were too low, by 0.45 eV on average (17%; DD-r²SCAN's missed by 12% and HISS's by 11%) and by up to 1.3 in ZnO, though changes over 0.2 eV within a host all had the right sign. Ten widths in GaN were within 11% on average, but their order was unreliable.", "cross_sections": "Missed badly. 30 of 44 got a value. The 16 that release under three times their relaxation energy were off by a median factor of 10, and by up to 10⁵. The other 14 were off by a median factor of about 6,000, and by up to 10¹⁰ or more, nearly all too low, as were all 7 at attractive centres.", "barriers": "Missed. The cross-sections' own had a value for only 11, which missed by 0.02 eV on average, or as much as their size. Of the 16 classical barriers on the curves, 8 were under 0.1 eV, and the rest were 0.12 to 2.3 eV. So a high barrier or a small cross-section here doesn't show that the real capture is slow."}, "known_error": "A random sample, of 69 levels of 25 defects, was repeated in HSE06 in a cell about twice as large, at one k-point. In gaps over 2 eV the levels moved by 0.3% of the gap on average, the relaxation energies by 1.5% of their mean and the barriers by 5% of theirs. In narrower gaps those were 1.3%, 7% and 27%, the last mostly in a few cases. Cross-sections typically moved under twofold, but at worst by over 10⁵ (in Ge). By the later, fuller set of those repeats, about one in nine distances between the minima, and one in seven Huang–Rhys factors, moved by 10% or more. Searching 26 crossings in all coordinates changed their barriers by about 20% of their mean, and lowered 5 by over 0.1 eV. In a small cell, VASP's HSE06 repeated 172 sums of the two relaxation energies to 0.3% of their mean in the wider gaps, and to 0.5% in the narrower. In one more it ended in another electronic state, and was 55% higher. A barrier that rests on an extended curve is rough. Searching 61 defects again, with three times the random moves, found a lower state at 7 of their 183 stable charges (4%).", "definitions": "Q is the mass-weighted distance along the straight line from the higher charge's minimum (x = 0) to the lower's (x = 1). A charge's relaxation energy is its energy at the other's structure above its own minimum. Its phonon energy is from the cell's curvature along Q about that minimum, and its Huang–Rhys factor counts the phonons in its relaxation. A barrier on the curves is the least classical energy at which the two states meet, with the carrier at its band's edge. Tunnelling or a crossing off the line can make a real activation energy far lower, and a repulsive centre's field adds to it. Marcus's is (released − λ)²/4λ, for the mean relaxation energy λ, where the two are within twofold. A capture is inverted if it releases more than the final charge's relaxation energy. Light's energies are vertical ones, between the level and that band's edge. They're given where they lie in the gap and both charges keep the carrier on the defect, and don't show that it glows. A width is at half height, for a Gaussian. It takes one vibration along the line for all those in the cell, and so is narrower than they would give wherever soft and stiff ones both take part. A cross-section is for direct capture by many phonons alone, into one final structure, and is the coefficient over √(3kT/m), with the density-of-states mass. It leaves out capture through excited or hydrogen-like states, other vibrations, Auger capture and light, so a real one can be far larger. The carrier is taken to be in its band, though many oxides trap holes by themselves. A host's atom between the sites, with an empty site beside it, has sometimes just swung aside by about 1 Å, with its bonds whole. A small v is a vacancy.", "notes_with_values_in_HSE06_unless_they_name_another_method": ["Some of these results are doubtful; see the notes after them."], "band_gap_eV": {"HSE06": 8.11, "DD-r²SCAN": 10.15, "HISS": 9.45, "r²SCAN": 7.15}, "level_above_valence_band_eV": {"HSE06": 7.3, "DD-r²SCAN": 8.29, "HISS": 8.01, "r²SCAN": 6.4}, "distance_between_the_minima_u½Å": {"HSE06": 3.97, "DD-r²SCAN": 4.23, "HISS": 4.23, "r²SCAN": 3.99}, "longest_move_of_an_atom_Å": {"HSE06": 0.36, "DD-r²SCAN": 0.42, "HISS": 0.41, "r²SCAN": 0.36}, "part_of_each_relaxation_energy_from_ions_beyond_the_cell_eV": 0.39, "states": [{"charge": 1, "net_spin_μB": 0, "structure_in_HSE06": "One La lies 0.57 Å from a 6-fold site of Al, with 9 O at 2.13 to 2.85 Å. One Si lies on a 6-fold site of Al, with 6 O at 1.73 to 1.91 Å. Those two atoms are 3.06 Å apart.", "relaxation_energy_eV": {"HSE06": 2.98, "DD-r²SCAN": 3.21, "HISS": 3.25, "r²SCAN": 2.89}, "phonon_energy_meV": {"HSE06": 48, "DD-r²SCAN": 49, "HISS": 49, "r²SCAN": 47}, "Huang_Rhys_factor": {"HSE06": 58.0, "DD-r²SCAN": 61.0, "HISS": 62.0, "r²SCAN": 57.0}}, {"charge": 0, "net_spin_μB": 1, "structure_in_HSE06": "One La lies 0.52 Å from a 6-fold site of Al, with 9 O at 2.09 to 2.97 Å. One Si lies 0.35 Å from a 6-fold site of Al, with 3 O at 1.69 to 1.71 Å. Those two atoms are 2.94 Å apart.", "relaxation_is_a_rough_one_from_an_extended_curve_in": "HSE06, DD-r²SCAN, HISS and r²SCAN", "relaxation_energy_eV": {"HSE06": 2.59, "DD-r²SCAN": 3.21, "HISS": 3.2, "r²SCAN": 2.45}, "phonon_energy_meV": {"HSE06": 36, "DD-r²SCAN": 37, "HISS": 37, "r²SCAN": 36}, "Huang_Rhys_factor": {"HSE06": 65.0, "DD-r²SCAN": 80.0, "HISS": 80.0, "r²SCAN": 61.0}}], "electron_capture": {"reaction": "La_Al–Si_Al(+1) + e⁻ → La_Al–Si_Al(0)", "centre": "attractive", "energy_released_eV": {"HSE06": 0.81, "DD-r²SCAN": 1.86, "HISS": 1.44, "r²SCAN": 0.75}, "barrier_rests_on_an_extended_curve_in": "HSE06, DD-r²SCAN, HISS and r²SCAN", "Marcus's_barrier_eV": {"HSE06": 0.35, "DD-r²SCAN": 0.14, "HISS": 0.25, "r²SCAN": 0.34}, "absorbed_light_that_frees_the_carrier_eV": {"HSE06": 3.8, "DD-r²SCAN": 5.07, "HISS": 4.69, "r²SCAN": 3.64}, "doubts_on_the_cross_section": "An attractive centre often captures much faster through its hydrogen-like states.", "direct_multiphonon_cross_section_at_300_K_cm²": {"HSE06": 2.9e-18, "DD-r²SCAN": 5.4e-15, "HISS": 6.6e-17, "r²SCAN": 4.3e-18}, "its_range_among_the_hybrids_in_decades": 3.3, "in_HSE06": {"coupling_eV_per_u½Å": 0.14, "coupling_taken_at": "La_Al–Si_Al(0)", "Sommerfeld_factor_at_300_K": 10.0, "coefficient_at_300_K_cm³_per_s": 5.5e-11, "cross_section_cm²": {"150 K": 6.2e-21, "450 K": 7.3e-17}, "its_activation_energy_near_300_K_eV": 0.23}}, "hole_capture": {"reaction": "La_Al–Si_Al(0) + h⁺ → La_Al–Si_Al(+1)", "centre": "neutral", "energy_released_eV": {"HSE06": 7.3, "DD-r²SCAN": 8.29, "HISS": 8.01, "r²SCAN": 6.4}, "barrier_on_the_curves_eV": {"HSE06": "over 2.5", "DD-r²SCAN": "over 2.5", "HISS": "over 2.5"}, "Marcus's_barrier_eV": {"HSE06": 1.83, "DD-r²SCAN": 2.01, "HISS": 1.77, "r²SCAN": 1.3}, "emitted_light_eV": {"HSE06": 4.32, "DD-r²SCAN": 5.08, "HISS": 4.76, "r²SCAN": 3.51}, "its_width_at_0_K_eV": {"HSE06": 0.77, "DD-r²SCAN": 0.76, "HISS": 0.77, "r²SCAN": 0.75}, "doubts_on_the_cross_section": "The coupling along the line is very weak, as it is where symmetry forbids it, so other vibrations, or a band just past the edge, may carry the capture.", "direct_multiphonon_cross_section_at_300_K_cm²": {"HSE06": "under 1e-24", "DD-r²SCAN": "under 1e-24", "HISS": "under 1e-24", "r²SCAN": "under 1e-24"}, "in_HSE06": {"coupling_eV_per_u½Å": 0.0018, "coupling_taken_at": "La_Al–Si_Al(0)", "Sommerfeld_factor_at_300_K": 1.0}}, "agreement_between_methods": {"the_level_lies": {"in the gap's upper half": "HSE06, DD-r²SCAN, HISS and r²SCAN"}, "the_lower_barrier_on_the_curves_is": {"the electron's": "HSE06, DD-r²SCAN, HISS and r²SCAN"}, "the_electron's_capture_is": {"not inverted": "HSE06, DD-r²SCAN, HISS and r²SCAN"}, "the_hole's_capture_is": {"inverted": "HSE06, DD-r²SCAN, HISS and r²SCAN"}, "range_of_λ_among_the_hybrids_as_percent_of_its_mean": 14}, "atoms_in_HSE06": {"orbital_that_takes_the_carrier": "By Löwdin's projections at x = 0.5 and one k-point, which can make like atoms differ, it has 43% on Si1 (mostly s), 8% on O4 (mostly p), 7% on O6 (mostly p) and 6% on O2 (mostly p), and 4% on the half of the atoms that is furthest from the defect.", "bonds_and_near_distances_that_change_most_Å_from_+1_to_0": ["O4–Si1 1.828 → 2.357", "O5–Si1 1.908 → 2.370", "O6–Si1 1.910 → 2.359", "O9–La1 2.812 → 2.968", "O10–La1 2.821 → 2.975", "Al1–O4 1.862 → 1.709"], "columns": "atom | place at x = 0, in Å from the defect's middle | move to x = 1, in Å | moments at x = 0 and 1, in μB | Bader charges likewise", "nearest_atoms": ["La1 | 0.01 -1.44 0.52 | -0.01 0.16 -0.06 | 0.00 0.06 | 2.11 2.09", "Si1 | -0.01 1.44 -0.52 | 0.04 -0.09 -0.35 | 0.00 0.42 | 3.30 2.52", "O1 | 0.87 2.69 -1.33 | 0.03 -0.01 -0.09 | 0.00 0.04 | -1.71 -1.73", "O2 | 0.69 0.07 -1.36 | 0.07 -0.08 -0.25 | 0.00 0.09 | -1.66 -1.70", "O3 | -1.56 1.49 -1.35 | -0.03 -0.04 -0.09 | 0.00 0.04 | -1.71 -1.73", "O4 | -0.91 0.51 0.77 | -0.17 -0.07 0.23 | 0.00 0.10 | -1.64 -1.58", "O5 | -0.67 2.74 0.71 | -0.07 0.04 0.15 | 0.00 0.04 | -1.70 -1.68", "O6 | 1.41 1.34 0.75 | 0.16 0.00 0.16 | 0.00 0.09 | -1.70 -1.67", "O7 | -1.14 -3.20 0.82 | 0.03 0.08 0.01 | 0.00 0.00 | -1.63 -1.64", "O8 | 2.13 -1.50 0.81 | -0.01 0.00 0.01 | 0.00 0.00 | -1.63 -1.64", "O9 | -1.58 -1.30 2.83 | -0.06 -0.03 0.10 | 0.00 0.00 | -1.71 -1.72", "O10 | 0.74 -2.85 2.85 | -0.01 -0.01 0.02 | 0.00 0.00 | -1.71 -1.72", "Al1 | -2.47 0.04 1.67 | -0.08 -0.04 0.08 | 0.00 0.01 | 2.59 2.58"]}, "curves_in_HSE06": {"columns": "x | Q in u½Å | the cell's energy in eV above its own minimum, of La_Al–Si_Al(+1) | of La_Al–Si_Al(0). Brackets mark a point that the curve leaves out, as one charge's electrons are changing their state there or before it, and a dash one that wasn't obtained.", "points": ["-0.64 | -2.54 | 2.641 | (3.532)", "-0.49 | -1.96 | 1.435 | (2.337)", "-0.34 | -1.37 | 0.632 | (1.541)", "-0.20 | -0.80 | 0.198 | (1.108)", "0.00 | 0.00 | 0.000 | (0.891)", "0.25 | 0.99 | 0.232 | (0.928)", "0.50 | 1.99 | 0.810 | 0.579", "0.75 | 2.98 | 1.618 | 0.154", "1.00 | 3.97 | 2.589 | 0.000", "1.24 | 4.93 | 3.652 | 0.142", "1.50 | 5.94 | 4.907 | 0.598", "1.76 | 6.99 | 6.359 | 1.400", "2.04 | 8.08 | 8.073 | 2.606"]}, "host_crystal": {"primitive_cell_Å": ["-4.7596 0.0000 0.0000", "2.3798 -4.1219 0.0000", "-2.3798 1.3740 4.3321"], "supercell_matrix": [[-2, -3, -1], [0, 2, -1], [3, 0, -1]], "nearest_image_Å": 12.7, "means_over_directions_in_r²SCAN": {"optical_permittivity": 3.1, "static_permittivity": 10.1, "mean_longitudinal_optical_phonon_meV": 108}, "masses_of_one_band_and_valley_in_HSE06": {"electron": {"density_of_states": 0.38, "harmonic_mean": 0.38}, "hole": {"density_of_states": 2.1, "harmonic_mean": 0.9}}}, "notes_on_the_results": {"notes_with_values_in_HSE06_unless_they_name_another_method": ["This La_Al–Si_Al(+1) lies 0.20 eV above the lowest that was found at that charge, and so is metastable. The level between the two charges' lowest states is at 7.50 eV from the valence band's edge.", "La_Al–Si_Al(0) is never the lowest charge (a negative U), by at least 0.61 eV: +1 and -1 are equal at 6.89 eV from the valence band's edge."]}, "run_times": ["HSE06 relaxation and search for lower electronic states in our DFT code, 4 runs (190 atoms): 20 to 25 s each on one H100.", "HSE06 in our DFT code: both charges' relaxations, the points of both curves, and the searches for lower electronic states (190 atoms): 154 s on one H100.", "HSE06 relaxation of the perfect supercell, and band edges in the primitive cell, in our DFT code (190 atoms): 22 s on one H200.", "HSE06 electron–phonon couplings with the band edges in our DFT code (190 atoms): 77 s on one H100.", "DD-r²SCAN in our DFT code: both charges' relaxations, the points of both curves, and the searches for lower electronic states (190 atoms): 202 s on one H100.", "DD-r²SCAN relaxation of the perfect supercell, and band edges in the primitive cell, in our DFT code (190 atoms): 14 s on one H200.", "HISS in our DFT code: both charges' relaxations, the points of both curves, and the searches for lower electronic states (190 atoms): 209 s on one H100.", "HISS relaxation of the perfect supercell, and band edges in the primitive cell, in our DFT code (190 atoms): 28 s on one H200.", "r²SCAN in our DFT code: both charges' relaxations, the points of both curves, and the searches for lower electronic states (190 atoms): 576 s on 32 vCPUs (Intel Xeon 6975P-C).", "r²SCAN relaxation of the perfect supercell, and band edges in the primitive cell, in our DFT code (190 atoms): 12 s on 32 vCPUs (AMD EPYC)."]}